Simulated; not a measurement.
{"formula": "BaLaMnN4", "space_group": "P2_1/m", "property": "elastic stiffness", "method": {"name": "r²SCAN, from the stresses under strains of about 1% with the atoms relaxed, at 0 K", "program": "dft", "known_error": "In our tests of r²SCAN on semiconductors and insulators without moments, the bulk modulus was typically 6% from the measured one (167 crystals), and the shear modulus 4%, mostly too high (57)."}, "notes": ["The constants are the independent ones, in Voigt's notation, with x along a and y in the plane of a and b.", "The first three moduli are a polycrystal's, as Hill's means of Reuss's and Voigt's bounds, and they give the sound speeds and the Debye temperature. The hydrostatic bulk modulus is a single crystal's, in the limit of zero pressure. The minimum conductivity is Cahill's estimate of what vibrations alone would carry in the same solid fully disordered, at high temperature, and isn't the crystal's.", "An elastically stable crystal can still have unstable vibrations.", "The remaining notes are on the crystal's structure and ground state.", "The gap in r²SCAN is typically 20 to 30% too narrow, by our tests."], "values": {"bulk_modulus_GPa": 69.4, "shear_modulus_GPa": 27.3, "young_modulus_GPa": 72.3, "poisson_ratio": 0.33, "elastically_stable": true, "elastic_constants_GPa": {"C11": 111, "C12": 43.1, "C13": 58.1, "C22": 122, "C23": 47.1, "C33": 112, "C44": 26.7, "C55": 29.2, "C66": 22.3, "C15": -21.7, "C25": 1.4, "C35": -8.9, "C46": -3.8}, "density_g_per_cm3": 5.44, "hydrostatic_bulk_modulus_GPa": 67.5, "bulk_modulus_bounds_GPa": [67.5, 71.3], "shear_modulus_bounds_GPa": [25.7, 28.8], "universal_anisotropy_index": 0.64, "bulk_over_shear_modulus": 2.55, "young_moduli_along_x_y_z_GPa": [65.6, 95.0, 76.1], "linear_compressibilities_along_x_y_z_per_TPa": [6.23, 4.23, 4.36], "longitudinal_sound_speed_km_per_s": 4.41, "transverse_sound_speed_km_per_s": 2.24, "mean_sound_speed_km_per_s": 2.51, "debye_temperature_K": 291, "minimum_lattice_thermal_conductivity_W_per_m_K": 0.75}, "structure": {"cell": {"a": 5.916, "b": 5.553, "c": 7.51, "beta": 106.76}, "sites": [["Ba", "2e", 0.2199, 0.25, 0.4321], ["La", "2e", 0.2641, 0.25, 0.9512], ["Mn", "2e", 0.7188, 0.25, 0.8118], ["N", "2e", 0.8818, 0.25, 0.0351], ["N", "2e", 0.9044, 0.25, 0.6779], ["N", "4f", 0.4576, 0.5085, 0.2276]], "relaxed_in": "r²SCAN", "starting_structure": "a calculated one from the Alexandria database"}, "ground_state": {"method": "r²SCAN", "program": "dft", "energy_above_hull_meV_per_atom": 36, "magnetic_order": "none"}, "run_times": {"this_property": ["r²SCAN relaxation in a fixed cell for the elastic constants, 9 runs (14 atoms, 72 k-points): from 6 s (1 step) to 22 s (6 steps) on 16 vCPUs (AMD EPYC), summing to 2.5 min."]}}